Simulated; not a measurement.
{"formula": "NiHg", "space_group": "Pm-3m", "property": "optical response and colour of a metal", "method": {"name": "r²SCAN", "program": "dft", "known_error": "In our tests on 21 metals, its reflectance near 633 nm missed the measured one by 4 percentage points in the median, but by 19 to 28 in copper, TiN and AuAl₂, and in an earlier test by 38 in VN."}, "notes": ["The spectrum is that of independent particles, without local fields or spin–orbit coupling. The free electrons' damping isn't calculated, but taken as 0.1 eV. The transitions between bands are smeared by 0.1 eV, and their lifetimes, which would smooth peaks and dips, are left out.", "A reflectance is a flat surface's at normal incidence, and the colour is that of its mirror reflection in daylight. They and ε are means over polarisations. The film is free-standing and has that mean ε, and the sunlight is AM1.5G. The sphere is far smaller than the wavelength, and a value for a range is a mean over photon energy. The dip is the lowest clear local minimum from 390 to 750 nm, and its place is only rough.", "The lowest plasmon is taken as the first energy at which ε₁ rises through zero with an ε₂ under 2, or under 5 if that zero is sharp. The strongest peak of energy loss can lie far higher. Over 8 eV ε₁ often grazes zero, so the plasmon can be many eV wide, and another zero could have counted. Its energy hasn't been tested against measurement."], "structure": {"cell": {"a": 3.111}, "sites": [["Ni", "1a", 0, 0, 0], ["Hg", "1b", 0.5, 0.5, 0.5]], "relaxed_in": "r²SCAN", "starting_structure": "a calculated one from the Materials Project"}, "values": {"unscreened_plasma_energy_of_free_electrons_eV": 6.09, "lowest_plasmon_eV": 10.13, "interband_onset_eV": null, "reflectance_percent": {"450 nm": 51, "550 nm": 32, "633 nm": 45, "650 nm": 48}, "permittivity_at_633_nm": {"ε1": -1.7, "ε2": 9.4}, "dip_in_reflectance": {"wavelength_nm": 540, "reflectance_percent": 32}, "interband_ε2": {"0.5 eV": 25, "0.75 eV": 20, "1 eV": 20, "1.25 eV": 15, "1.5 eV": 15, "2 eV": 8.6, "3 eV": 21, "5 eV": 11}, "plasmonic_quality_−ε1/ε2_at_633_nm": 0.18, "colour_CIELAB": {"L*": 67, "a*": 16, "b*": -16, "C*": 22}, "sunlight_absorbed_by_an_opaque_piece_percent": 41, "daylight_through_a_10_nm_film_percent": 44, "absorption_of_a_small_sphere_in_water_um2_per_um3": {"400 to 700 nm": 15, "700 to 1350 nm": 7.6}, "mean_interband_ε2_from_800_to_2500_nm": 18}, "ground_state": {"method": "r²SCAN", "program": "dft", "energy_above_hull_meV_per_atom": 234, "magnetic_order": "none"}, "notes_on_the_results": {"notes": ["The mean ε₁ first rises through zero at 2.05 eV, but with an ε₂ of 8.7 that is too damped to count as a plasmon. The lowest zero that is sharp, or has little loss, is the plasmon at 10.13 eV.", "Up to 8 eV, the mean ε₂ of the transitions between bands has local peaks of 24 at 2.9 eV and 13 at 4.8 eV. It is already over 1 at 0.3 eV, the lowest energy that is looked at, so no onset is given. A clear window, in which it stays under 1 just above the plasmon, is looked for only where the plasmon lies under 5 eV.", "Between 0.5 and 5 eV, a small sphere of it in water absorbs with its most prominent peak at 2.01 eV, where its cross-section for each volume is 22 μm² per μm³ and ε is −0.75 + 9.0i. By 5 eV that cross-section has risen further, to 50. The sphere's plasmon needs ε₁ near −3.5 and a small ε₂.", "The remaining notes are on the crystal's structure and ground state.", "The crystal's relaxation began in space group P4/mmm with 2 atoms in the primitive cell, and ended within 0.03 Å of the higher symmetry of space group Pm-3m."]}, "run_times": {"this_property": ["r²SCAN single point with independent-particle optics (2 atoms, 2,048 k-points, 36 bands, k·p interpolation between the k-points): 19 s on 4 vCPUs (AMD EPYC)."]}}